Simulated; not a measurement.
{"formula": "Sc5Ge3S", "space_group": "P6_3/mcm", "property": "relaxed structure and formation energy", "method": {"name": "r²SCAN", "program": "dft", "known_error": "On alloys and other crystals with few anions or none in our tests, it missed measured formation enthalpies by 0.05 eV per atom and volumes by 1.5% on average. Its competing phases and elements may have used one too. Put on one zero, their energies agreed within 0.13 meV per atom in nine of ten, but about one magnetic run in fifty ended in another state."}, "notes": ["A learned potential took the relaxation's first steps, and DFT finished it. No distortion of lower symmetry was looked for, except any that an order of spins or orbitals brings, so the crystal may be unstable against one.", "The hull is built from a list of measured and predicted phases of these elements, in the same method. Most of those were relaxed by a learned potential and then loosely by DFT, which in a few left the potential's cell as it was.", "In our tests the cohesive energies of 22 transition metals missed by 0.4 eV per atom on average, and a compound carries its elements' errors in proportion.", "The states at the Fermi level are averaged over about 0.1 eV.", "A label such as Sc1 counts that element's sites, in the structure's order.", "The formation energy is relative to hcp Sc (ferromagnetic in r²SCAN, unlike the real metal; the moments lower it by about 40 meV per atom), diamond Ge and orthorhombic S₈.", "Our list of phases has no other structure of this formula, so none was compared."], "structure": {"cell": {"a": 8.064, "c": 6.116}, "sites": [["Sc", "4d", "1/3", "2/3", 0], ["Sc", "6g", 0.2513, 0, 0.25], ["Ge", "6g", 0.6005, 0, 0.25], ["S", "2b", 0, 0, 0]], "relaxed_in": "r²SCAN", "before_relaxation": {"source": "a guess, made by putting other elements into another crystal's structure, and relaxing or resizing it with learned potentials", "space_group": "P6_3/mcm", "cell": {"a": 8.055, "c": 6.14}, "sites": [["Sc", "4d", "1/3", "2/3", 0], ["Sc", "6g", 0.252, 0, 0.25], ["Ge", "6g", 0.6002, 0, 0.25], ["S", "2b", 0, 0, 0]]}}, "values": {"formation_energy_eV_per_atom": -1.204, "energy_above_hull_meV_per_atom": 0, "cohesive_energy_eV_per_atom": 5.06, "band_gap_eV": 0.0, "states_at_fermi_level_per_eV_per_atom": 0.6, "unenhanced_sommerfeld_coefficient_mJ_per_K2_per_mol_of_atoms": 1.41, "density_g_per_cm3": 4.58, "volume_Å3_per_atom": 19.13, "magnetic_order": "none", "dimensions_of_bonding": 3, "is_polar": false, "nearest_neighbours_Å": {"Sc–S": 2.54, "Sc–Ge": 2.82}, "neighbours": {"Sc1": "6 Ge at 2.90 Å and 8 Sc (2 at 3.06 and 6 at 3.43 Å)", "Sc2": "2 S at 2.54 Å (74° apart), 5 Ge (3 at 2.82 and 2 at 3.28 Å) and 10 Sc (4 at 3.43, 2 at 3.51 and 4 at 3.67 Å)", "Ge": "9 Sc (3 at 2.82, 4 at 2.90 and 2 at 3.28 Å)", "S": "6 Sc at 2.54 Å [SSc₆ octahedron]"}, "shortest_distances_of_other_pairs_Å": {"Ge–Ge": 3.46}, "lowest_mixture_of_other_formulas": [{"formula": "Sc4Ge3", "space_group": "I-43d", "share_of_atoms": 0.518, "formation_energy_eV_per_atom": -0.928, "structure_is_from": "OQMD"}, {"formula": "Sc3GeS2", "space_group": "Immm", "share_of_atoms": 0.333, "formation_energy_eV_per_atom": -1.76, "structure_is_from": "Alexandria"}, {"formula": "Sc5Ge3", "space_group": "P6_3/mcm", "share_of_atoms": 0.148, "formation_energy_eV_per_atom": -0.919, "structure_is_from": "the Materials Project"}], "energy_above_that_mixture_meV_per_atom": 0}, "notes_on_the_results": {"notes": ["The relaxed crystal is itself among the listed phases, one built by analogy with a form of Zr₅Sn₃S.", "Weak moments appear on a coarse mesh of k-points, but not on the finest."]}, "run_times": {"relaxation_and_ground_state": ["The learned potential PET-MAD, first guess at the structure, which DFT may not use (18 atoms): 11 s on 4 vCPUs (AMD EPYC).", "r²SCAN single point, 3 runs (18 atoms): from 15 s (150 k-points, light settings) to 38 s (288 k-points) on 4 vCPUs (AMD EPYC), summing to 79 s.", "r²SCAN single point, 9 runs (spin-polarised): from 9 s (18 atoms, 150 k-points, light settings) to 44 s (36 atoms, 75 k-points, light settings) on 16 vCPUs (AMD EPYC), summing to 3.5 min.", "r²SCAN relaxation (18 atoms, 150 k-points, spin-polarised, 5 steps): 38 s on 16 vCPUs (AMD EPYC).", "r²SCAN single point with band energies (18 atoms, 175 k-points, bands at 78 k-points): 18 s on 16 vCPUs (AMD EPYC).", "Together these used 76 vCPU-minutes."]}}